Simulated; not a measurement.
{"formula": "La4Pt2Au3", "space_group": "P-3m1", "property": "Mössbauer parameters", "of": {"nucleus": "197Au"}, "method": {"name": "r²SCAN", "program": "dft", "known_error": "Those of linear gold(I) were 11 to 38% too small, and those of square-planar gold(III) up to 1.9 mm/s off, most of all where the measured one is near zero."}, "notes": ["Spin–orbit coupling is left out, which can move the gradients at and beside Pt and Au. In our tests it moved some heavy elements' by next to nothing, and Bi's in Bi₂Se₃ by over half.", "The line was fitted to shifts from −1.47 to +2.45 mm/s, so one outside that range may be further off."], "values": {"sites": {"Au1": {"isomer_shift_mm_per_s": null, "quadrupole_splitting_mm_per_s": -1.34, "Vzz_1e21_V_per_m2": -12.6, "asymmetry": 0, "Vzz_axis": "along c"}, "Au2": {"isomer_shift_mm_per_s": null, "quadrupole_splitting_mm_per_s": 1.7, "Vzz_1e21_V_per_m2": 16.0, "asymmetry": 0, "Vzz_axis": "along c (towards a neighbouring Pt)"}}}, "structure": {"cell": {"a": 4.951, "c": 10.48}, "sites": [["La", "2c", 0, 0, 0.3391], ["La", "2d", "1/3", "2/3", 0.117], ["Pt", "2d", "1/3", "2/3", 0.8056], ["Au", "1a", 0, 0, 0], ["Au", "2d", "1/3", "2/3", 0.5065]], "relaxed_in": "r²SCAN", "starting_structure": "a calculated one from the Alexandria database"}, "ground_state": {"method": "r²SCAN", "program": "dft", "energy_above_hull_meV_per_atom": 106, "magnetic_order": "none"}, "notes_on_the_results": {"notes": ["The parameters are for atoms at rest. Velocities are for the γ ray of 77.3 keV. The splitting has the sign of eQVzz, for the ground level's tabulated quadrupole moment Q of +547 mb (Stone, IAEA, INDC(NDS)-0833, 2021). A site's number counts its element's sites in the structure's order.", "At Au1 the isomer shift comes out as +7.24 mm/s.", "At Au2 the isomer shift comes out as +4.17 mm/s.", "By Löwdin's projections in the DFT code, Au1's d orbitals hold 9.57 electrons, and dxy + dx²−y² − (dxz + dyz)/2 − dz² is −0.01, with z along the axis of Vzz; Au2's d orbitals hold 9.64 electrons, and dxy + dx²−y² − (dxz + dyz)/2 − dz² is −0.03, with z along the axis of Vzz. These counts move charge from anions to cations, so they compare only between sites with like neighbours, and to about 0.03 electron. A positive imbalance makes Vzz more positive, but uneven p orbitals, which aren't counted, often outweigh it.", "The isomer shift is against a source in Pt, from the density at the nucleus by a straight line that is fitted to the measured shifts of 12 sites. It misses those by nearly a fifth of their range, so the shift isn't given as a value."]}, "run_times": {"this_property": ["r²SCAN single point with electric field gradients (9 atoms, 1,944 k-points): 4.0 min on 4 vCPUs (Intel Xeon).", "r²SCAN single point with electric field gradients on a coarser k-mesh as a check (9 atoms, 882 k-points): 44 s on 4 vCPUs (Intel Xeon).", "r²SCAN single point (9 atoms, 500 k-points): 49 s on 4 vCPUs (Intel Xeon).", "Together these used 22 vCPU-minutes."]}}